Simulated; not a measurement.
{"property": "XPS core-level shifts at a defect", "host": "hexagonal La₂O₃", "formula": "La2O3", "space_group": "P-3m1", "defect": "Sr on a site of La", "symbol": "Sr_La(-1)", "charge": -1, "series": ["Core-level shifts of the host's atoms around a guest on a site of La in hexagonal La₂O₃"], "method": "Every value is calculated by DFT, and not measured, in the plane-wave PAW program VASP 6.6.1. The cell has 120 sites, on a lattice from r²SCAN in our DFT code, with one mean-value k-point, a cutoff of 410 eV and the PAW files La, O and Sr_sv. The start is the lowest state of this charge in an earlier search of many sites, shapes and spins, in r²SCAN and HSE06. Its relaxation is in the meta-GGA r²SCAN, as a closed shell. That state's bonds, charges and core levels are used to choose at most three atoms, within 5.5 Å of the defect. On that structure, r²SCAN, the screened hybrid HSE06 and the GGA PBEsol give each one's binding energy as the difference of two total energies (ΔSCF), without and with a whole core hole. Its electron leaves the cell, the valence electrons relax, and the atoms and the other core electrons are held. The hole has no spin, and there is no spin–orbit coupling. Such an energy holds a constant of the PAW file, so only its shift is given, from a reference in the same supercell. Our own code aligns each cell with the perfect one by its far atoms' core levels, and takes out the potential of a charged defect's images, as Kumagai and Oba's point charges (Phys. Rev. B 89, 195205) in the crystal's calculated static permittivity. Bader charges are from critic2, with the smooth valence density summed in the whole density's basins, so they can differ from all-electron ones. The warm-ups start from neutral atoms' density, which in a charged cell draws a harmless warning from VASP's mixer (BRMIX).", "definitions": "A positive shift is to a higher binding energy. It's that between two peaks of one sample, with one Fermi level, in the limit of few defects. A defect that moves the Fermi level also moves all the peaks together, which isn't counted. A charged defect's own potential is counted, with no screening by free carriers or by a nearby defect of the other sign. The initial-state part is from the Kohn–Sham core level in the ground state, and the screening part is the rest, which is negative where the electrons screen the hole better than at the reference. The final state is the one that an SCF with a closed shell reached, and there are no satellites, widths or intensities. Few atoms lie beside a dilute defect, so a shift doesn't show that its peak could be seen. A small v is a vacancy.", "lab_check": "This method missed its lab check, whose mark was a mean miss of 25%. On 36 shifts of a host's atom with one or two known bonds changed, r²SCAN's mean miss was 0.63 eV, or 56% of the measured shifts' mean size (59% in HSE06 and 52% in PBEsol). Of the 34 that were measured at 0.3 eV or more, it gave 33 the right sign and 1 almost no shift, but it gave the smaller shift of Si–H in silicon the wrong sign. All are lines of O, C, Si, Ge or As, so no metal's line was checked, and none was measured at a lone defect in a bulk crystal. They are of the same bond at a surface, at an interface or in a film, where its strain, screening and charge differ. Our shift was too large in 13 of the 14 where our defect was charged (mostly O–H), and too small in 15 of the 22 where it was neutral. On 6 shifts between two forms of a guest, mostly in heavily doped or implanted samples, r²SCAN's mean miss was 2.55 eV (89%), with every sign right. Most of that miss is from two shifts in SiO₂ between forms of opposite charge, which it made about 2.5 times too large.", "known_error": "In our tests in r²SCAN, a cell about twice as large moved 35 shifts at 16 charged defects by a mean 0.02 eV (1.5% of their mean size) and at most 0.08, and 12 shifts at 6 neutral ones by a mean 0.04 eV (6%) and at most 0.15, at a deep defect in silicon. A cutoff of 600 eV with harder PAW files for the light elements moved 20 shifts by a mean 0.01 eV (0.7%). Like atoms' core levels in the perfect cells differ by up to 0.04 eV, and mostly by under 0.01, so a shift of under 0.1 eV means little. Searching 61 defects again, with three times the random moves, found a lower state at 7 of their 183 stable charges (4%).", "notes": ["Sr's own line isn't given, as this defect is the reference for Sr's other forms in this crystal."], "lines": [{"line": "O 1s", "atom": "O2", "which": "the O whose bonds the defect changes most, or one of several such, which is on or near a site of its own, 2.4 Å from the nearest part of the defect", "neighbours_in_r²SCAN": "3 La at 2.33 to 2.41 Å and 1 Sr at 2.44 Å", "Bader_charge_in_r²SCAN_e": -1.38, "against": "the line of O on the same kind of site in the perfect crystal", "shift_eV": {"r²SCAN": -0.27, "HSE06": -0.3, "PBEsol": -0.27}, "shift_from_the_mean_line_of_all_its_sites_eV": {"r²SCAN": -0.14, "HSE06": -0.17, "PBEsol": -0.14}, "agreement_between_methods": "The three methods agree on the sign. They span 0.03 eV, or 11% of their mean size.", "parts_in_r²SCAN_eV": {"initial_state": -0.31, "screening": 0.04}, "alignment_and_images_included_in_r²SCAN_eV": -0.2, "reference_sites_in_r²SCAN": [{"share": 0.33, "neighbours": "6 La at 2.73 Å", "Bader_charge_e": -1.44, "shift_from_the_mean_eV": -0.26}, {"is_this_atom's": true, "share": 0.67, "neighbours": "4 La at 2.37 to 2.45 Å", "Bader_charge_e": -1.36, "shift_from_the_mean_eV": 0.13}]}], "structure_in_r²SCAN": {"shape": "One Sr lies on a 7-fold site of La, with 7 O at 2.44 to 2.85 Å.", "largest_force_eV_per_Å": 0.02, "triplet_above_the_closed_shell_at_this_structure_and_k_point_eV": 4.36, "nearest_and_most_shifted_atoms": {"columns": "atom, x, y and z (Å from the defect's middle), Bader charge (e), and initial-state shift (eV; La 3d and O 1s) from its own site in the perfect crystal, or for one of the defect's own atoms from its reference", "rows": ["Sr1 0.000 0.000 0.000 +1.57 –", "O2 0.001 -2.339 -0.680 -1.38 -0.31", "O3 -2.025 1.170 -0.680 -1.38 -0.31", "O4 2.027 1.170 -0.680 -1.38 -0.31", "O5 0.000 0.002 -2.576 -1.38 -0.28", "O6 -2.055 -1.190 1.565 -1.45 -0.20", "O7 2.057 -1.191 1.566 -1.45 -0.20", "O8 0.000 2.383 1.564 -1.45 -0.20", "O9 0.001 0.010 3.644 -1.37 -0.08", "La10 0.001 -2.266 2.998 +2.08 -0.06", "La11 -1.971 1.143 2.998 +2.08 -0.06", "La12 1.971 1.144 2.999 +2.08 -0.05", "La13 0.001 -2.276 -3.091 +2.07 -0.15", "La14 1.972 1.141 -3.090 +2.07 -0.14", "La15 -1.973 1.141 -3.091 +2.07 -0.15", "La16 3.924 -0.004 -0.010 +2.08 -0.14", "La17 3.911 -2.263 3.015 +2.08 -0.16"]}, "primitive_cell_Å": ["3.9352 0.0000 0.0000", "-1.9676 3.4080 0.0000", "0.0000 0.0000 6.1270"], "supercell_matrix": [[2, 4, 0], [2, -2, 0], [-1, -2, -2]], "nearest_image_Å": 13.6}, "run_times": ["r²SCAN relaxation in VASP, with core levels and a triplet's single point (120 atoms): 5,527 s on 16 vCPUs (AMD EPYC).", "r²SCAN relaxation of the perfect cell in VASP, with core levels (120 atoms): 1,021 s on 16 vCPUs (AMD EPYC).", "r²SCAN single point in VASP, and its Bader charges in critic2, 2 runs (120 atoms): 481 to 942 s each on 16 vCPUs (AMD EPYC).", "r²SCAN single points without a core hole and with each, in VASP, from a semilocal warm-up, 2 runs (120 atoms): 1,650 to 2,306 s each on 16 vCPUs (AMD EPYC).", "HSE06 single point without a core hole, in VASP, from a semilocal warm-up, 2 runs (120 atoms): 1,659 to 1,800 s each on 16 vCPUs (AMD EPYC, Intel Xeon).", "HSE06 single point with a core hole, in VASP, from a semilocal warm-up, 3 runs (120 atoms): 1,027 to 3,347 s each on 16 vCPUs (AMD EPYC, Intel Xeon).", "PBEsol single points without a core hole and with each, in VASP, from a semilocal warm-up, 2 runs (120 atoms): 321 to 1,007 s each on 16 vCPUs (AMD EPYC).", "PBEsol single point without a core hole, in VASP, from a semilocal warm-up (120 atoms): 292 s on 16 vCPUs (AMD EPYC)."]}